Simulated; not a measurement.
{"material": "amorphous SiO₂/largely crystalline HfO₂ with an oxide layer of Ti, at 3.6×10¹⁴ cations/cm²", "family": "thinner and thicker dipole layers between amorphous silica and largely crystalline hafnia", "design": {"dopant": "Ti", "codopant": null, "share": 50, "cations": 4}, "added_cations_1e14_per_cm2": {"Ti": 3.63}, "method": "Learned potentials made this structure. NEP89 quenched the two films, and PET-MAD relaxed them, and then, with every mass set to 25 u, melted the middle of the stack at 5000 K, held it at 3200 K for 4.5 ps, cooled it to 1400 K in 9 ps and then to 100 K, and relaxed it. r²SCAN at 500 eV (PAW, Γ point, dipole correction) then relaxed it for up to 12 steps, towards 0.12 eV/Å. Atoms tagged 0 stayed where the potentials put them, and those tagged 2 moved as one body. The undoped stacks' and crystalline oxides' values were calculated beforehand in the DFT code, with the same PAW files. A threshold shift is the vacuum step of a blank, which is the same stack with a layer of HfO₂, less this stack's. The blank's layer has as many cations as this one. What HSE06 adds to the blank is taken from a blank with eight. No cell was tested for whether bonds still join the silica to the hafnia.", "check_against_measurements": "At this dose the method failed its check. With La, Al and Y, mean shifts from the blank were 0.165 V off, where predicting no shift gives 0.166, though the three came out in the measured order. From the stack with no layer, which wasn't the check's zero, they were 0.05 V off. The measured values were interpolated or scaled from other doses, and the other elements and quantities are unchecked at this one. Measured with Ti alone, in other stacks: about +0.25 V for 1 nm of its oxide (Maeng et al., Applied Physics Letters 96, 082905, 2010).", "limits": "There is no silicon channel, gate metal or fixed charge, and the layer was put at the interface by hand. The potentials have no explicit long-range electrostatics. PET-MAD's energies favour large dipoles more than r²SCAN's do, so it probably exaggerates differences between layers. The slab's free faces can set its gap. The melt's height is fixed by an assumed volume for each oxide, which the added thickness mostly repeats.", "note": "This is one small glass. Its step scatters from glass to glass by 0.6 to 1.2 V, depending on the layer, so only the mean of many is a prediction. A state's shares are as the DFT code divides it among the atoms, and another division would give other shares.", "zero_of_the_shifts": "The blank only adds HfO₂ to HfO₂, which should shift nothing, yet its vacuum step lies 0.21 ± 0.05 V from that of the stack with no layer, for an unknown cause. So the zero of these shifts is unsure by about that much, and those from the blank were mostly more negative than the measured ones. This layer's mean shift is negative from the blank and positive from the stack with no layer, so the calculation doesn't show which way it moves a threshold.", "threshold_shift_of_all_cells_V": {"mean": -0.083, "standard_error": 0.065, "cells": 126, "mean_from_the_stack_with_no_layer": 0.122}, "r2SCAN": {"vacuum_step_hafnia_less_silica_eV": -1.162, "slab_gap_eV": 2.941, "highest_filled_state_shares": {"Si": 0.0, "O": 0.95, "Hf": 0.05, "Ti": 0.0}, "lowest_empty_state_shares": {"Si": 0.01, "O": 0.22, "Hf": 0.01, "Ti": 0.76}, "threshold_shift_V": 0.151, "largest_force_left_eV_per_angstrom": 0.074, "dopants": {"Ti": {"effective_coordination_number": 3.75, "oxygen_bond_angstrom": 1.824, "share_of_its_oxygens_on_Si": 0.29, "share_of_its_oxygens_on_Hf": 0.57}}, "Si_O_Si_bridges": 44, "oxygens_on_one_Si": 8, "O_O_bonds": 0}, "structure_from_the_learned_potentials": {"cell_angstrom": [10.5, 10.5, 28.0], "elements": "Si O Si Si Si O O O O Si O O Si O O O O O Si O O Si O O Si Si O Si O Si O O O O Si O O Si O Si O O O Si Si O Si Si Si O Si O O O Si O O O O O O O O Si O O O O O Si O O Hf O Hf O O O O O O Hf O O O Hf Hf O Hf O O Hf Hf Hf O O Hf O Hf O O Hf Hf Hf O Hf O O O Hf O O Hf Hf Hf O O O O O O Hf O O Hf O O O O O O O O O O Hf O O Hf Hf O O O O O O Ti O O O O Ti Ti O O Ti", "tags": "000010011100010000011100110110011101101110000110110000111001101111001000221212122212212122222111211121122122221122122121122111222221111112111111111111111111", "positions_angstrom": [[8.664, 9.329, 6.366], [10.185, 8.838, 6.305], [7.684, 6.596, 6.219], [7.259, 2.282, 8.645], [8.929, 8.512, 11.223], [2.057, 10.131, 6.287], [5.978, 1.662, 7.851], [1.304, 3.668, 12.285], [4.5, 7.61, 12.075], [2.785, 2.371, 9.199], [9.453, 3.037, 5.372], [3.985, 9.291, 7.762], [4.941, 5.082, 6.392], [10.268, 0.069, 9.457], [10.035, 4.465, 7.621], [1.264, 8.725, 8.351], [8.048, 9.364, 7.886], [1.68, 3.224, 8.418], [7.469, 8.053, 8.686], [3.081, 0.862, 15.377], [3.544, 7.365, 9.646], [1.074, 2.184, 11.731], [6.226, 5.941, 5.876], [8.746, 0.332, 5.756], [5.215, 4.386, 9.347], [3.878, 6.526, 11.005], [8.416, 2.32, 7.53], [9.237, 0.815, 10.49], [4.13, 3.199, 9.482], [5.539, 1.998, 6.306], [4.389, 0.881, 6.035], [2.511, 5.91, 11.602], [1.753, 9.595, 10.954], [7.87, 1.376, 9.847], [3.386, 0.126, 7.077], [2.173, 1.9, 10.594], [0.56, 4.969, 10.079], [2.026, 5.938, 6.24], [10.28, 8.103, 10.458], [4.791, 9.242, 11.901], [6.703, 3.695, 9.274], [6.88, 1.986, 5.383], [7.811, 8.13, 5.618], [4.512, 8.522, 9.064], [0.859, 4.606, 8.535], [10.043, 2.025, 11.19], [7.224, 3.568, 14.417], [1.22, 8.806, 6.729], [1.086, 5.132, 11.617], [4.98, 5.382, 10.619], [9.922, 4.499, 5.992], [8.8, 5.603, 5.597], [1.813, 5.718, 7.841], [5.887, 7.891, 8.545], [1.999, 10.062, 12.513], [6.304, 7.692, 14.42], [8.575, 7.797, 12.648], [4.932, 5.23, 7.996], [3.539, 5.602, 5.774], [1.374, 9.171, 13.69], [1.365, 1.035, 12.811], [0.9, 5.006, 5.476], [4.824, 9.538, 10.304], [0.711, 9.261, 9.761], [7.73, 8.068, 10.256], [10.462, 5.81, 12.546], [4.967, 3.49, 6.082], [1.839, 7.519, 5.987], [8.89, 6.328, 15.13], [8.409, 1.913, 5.959], [7.998, 6.759, 7.834], [3.024, 1.074, 8.32], [6.328, 5.206, 21.102], [7.44, 3.456, 20.811], [0.152, 10.28, 18.198], [10.161, 10.453, 20.614], [9.119, 2.541, 17.313], [7.77, 1.707, 22.625], [3.553, 8.446, 15.529], [4.962, 1.703, 22.577], [10.16, 3.449, 20.61], [3.664, 10.453, 22.2], [4.256, 2.895, 16.604], [2.192, 10.452, 20.808], [7.442, 10.458, 20.812], [10.453, 6.988, 18.138], [1.076, 1.703, 21.091], [3.417, 8.181, 18.604], [1.078, 8.703, 21.093], [2.52, 8.704, 22.623], [2.519, 1.706, 22.617], [8.916, 3.453, 22.198], [1.078, 5.202, 21.092], [10.346, 3.586, 18.407], [4.951, 0.016, 17.168], [0.501, 0.81, 16.189], [6.329, 8.707, 21.1], [3.648, 5.653, 15.292], [4.83, 6.851, 18.575], [6.132, 5.12, 18.931], [4.912, 10.456, 20.617], [1.809, 9.532, 15.615], [5.042, 1.482, 15.47], [8.915, 10.455, 22.2], [7.772, 5.204, 22.628], [8.959, 1.258, 15.829], [10.214, 1.704, 22.57], [4.962, 5.205, 22.576], [2.19, 6.953, 20.81], [6.326, 1.706, 21.101], [5.892, 2.656, 14.118], [6.967, 4.392, 15.793], [3.664, 6.952, 22.202], [3.662, 3.453, 22.2], [6.834, 0.105, 18.043], [10.159, 6.952, 20.61], [4.962, 8.703, 22.573], [6.885, 1.126, 16.252], [2.519, 5.203, 22.622], [1.294, 6.387, 16.665], [6.286, 1.808, 18.961], [8.918, 6.954, 22.201], [7.772, 8.71, 22.627], [8.749, 10.427, 17.665], [3.897, 10.065, 18.779], [0.376, 8.759, 16.704], [4.911, 6.954, 20.617], [10.214, 5.201, 22.567], [4.911, 3.453, 20.618], [2.191, 3.455, 20.805], [10.214, 8.698, 22.569], [1.41, 3.6, 16.884], [0.724, 8.618, 19.111], [5.997, 8.898, 18.959], [3.535, 1.847, 18.77], [2.345, 1.814, 17.082], [0.921, 5.267, 19.026], [7.44, 6.957, 20.817], [7.747, 6.0, 16.806], [4.93, 3.383, 18.523], [3.623, 10.088, 12.632], [5.751, 6.902, 16.802], [6.151, 9.733, 12.616], [3.694, 5.158, 18.134], [7.634, 4.708, 13.256], [0.822, 1.706, 18.847], [2.49, 5.165, 16.667], [9.193, 5.144, 17.846], [8.595, 7.553, 17.716], [8.537, 2.608, 14.462], [8.872, 10.108, 11.553], [8.873, 6.004, 13.429], [7.385, 8.952, 13.728], [8.303, 10.005, 14.737], [2.239, 10.328, 17.662], [4.705, 7.154, 15.256]]}, "structure_after_r2SCAN": {"cell_angstrom": [10.5, 10.5, 28.0], "elements": "Si O Si Si Si O O O O Si O O Si O O O O O Si O O Si O O Si Si O Si O Si O O O O Si O O Si O Si O O O Si Si O Si Si Si O Si O O O Si O O O O O O O O Si O O O O O Si O O Hf O Hf O O O O O O Hf O O O Hf Hf O Hf O O Hf Hf Hf O O Hf O Hf O O Hf Hf Hf O Hf O O O Hf O O Hf Hf Hf O O O O O O Hf O O Hf O O O O O O O O O O Hf O O Hf Hf O O O O O O Ti O O O O Ti Ti O O Ti", "tags": "000010011100010000011100110110011101101110000110110000111001101111001000221212122212212122222111211121122122221122122121122111222221111112111111111111111111", "positions_angstrom": [[8.664, 9.329, 6.366], [10.185, 8.838, 6.305], [7.684, 6.596, 6.219], [7.259, 2.282, 8.645], [8.967, 8.467, 11.201], [2.057, 10.131, 6.287], [5.978, 1.662, 7.851], [1.301, 3.629, 12.288], [4.453, 7.573, 12.073], [2.773, 2.364, 9.211], [9.453, 3.037, 5.372], [3.985, 9.291, 7.762], [4.941, 5.082, 6.392], [10.256, 0.064, 9.438], [10.035, 4.465, 7.621], [1.264, 8.725, 8.351], [8.048, 9.364, 7.886], [1.68, 3.224, 8.418], [7.469, 8.053, 8.686], [3.537, 0.373, 15.252], [3.524, 7.376, 9.636], [1.059, 2.145, 11.746], [6.226, 5.941, 5.876], [8.746, 0.332, 5.756], [5.203, 4.378, 9.346], [3.836, 6.51, 10.985], [8.416, 2.32, 7.53], [9.226, 0.792, 10.485], [4.116, 3.194, 9.488], [5.539, 1.998, 6.306], [4.389, 0.881, 6.035], [2.482, 5.872, 11.578], [1.77, 9.601, 10.909], [7.863, 1.364, 9.839], [3.386, 0.126, 7.077], [2.151, 1.874, 10.594], [0.542, 4.941, 10.078], [2.026, 5.938, 6.24], [10.307, 8.082, 10.417], [4.806, 9.183, 11.933], [6.694, 3.692, 9.268], [6.88, 1.986, 5.383], [7.811, 8.13, 5.618], [4.512, 8.522, 9.064], [0.859, 4.606, 8.535], [10.031, 1.99, 11.2], [7.63, 3.133, 14.403], [1.22, 8.806, 6.729], [1.047, 5.095, 11.629], [4.964, 5.387, 10.607], [9.922, 4.499, 5.992], [8.8, 5.603, 5.597], [1.813, 5.718, 7.841], [5.887, 7.891, 8.545], [2.046, 10.037, 12.465], [6.689, 6.991, 14.133], [8.689, 7.709, 12.595], [4.932, 5.23, 7.996], [3.539, 5.602, 5.774], [1.562, 9.026, 13.607], [1.348, 0.97, 12.813], [0.9, 5.006, 5.476], [4.926, 9.48, 10.334], [0.709, 9.267, 9.746], [7.749, 8.034, 10.25], [10.414, 5.755, 12.539], [4.967, 3.49, 6.082], [1.839, 7.519, 5.987], [9.117, 5.889, 15.175], [8.409, 1.913, 5.959], [7.998, 6.759, 7.834], [3.024, 1.074, 8.32], [6.918, 4.738, 20.93], [8.029, 2.988, 20.639], [0.668, 9.85, 18.084], [10.751, 9.986, 20.442], [9.634, 2.118, 17.167], [8.36, 1.239, 22.453], [3.965, 7.955, 15.282], [5.551, 1.236, 22.405], [10.75, 2.981, 20.437], [4.253, 9.985, 22.028], [4.757, 2.352, 16.466], [2.781, 9.985, 20.636], [8.031, 9.99, 20.64], [10.856, 6.586, 18.003], [1.666, 1.235, 20.918], [3.902, 7.727, 18.443], [1.668, 8.235, 20.921], [3.109, 8.236, 22.451], [3.108, 1.238, 22.444], [9.506, 2.986, 22.026], [1.668, 4.734, 20.919], [10.859, 3.119, 18.268], [5.469, -0.523, 16.978], [0.976, 0.373, 16.085], [6.918, 8.24, 20.928], [4.036, 5.189, 15.508], [5.29, 6.399, 18.436], [6.783, 4.702, 18.697], [5.502, 9.988, 20.445], [2.246, 9.082, 15.485], [5.53, 0.945, 15.307], [9.505, 9.988, 22.028], [8.362, 4.737, 22.455], [9.417, 0.825, 15.715], [10.803, 1.236, 22.398], [5.552, 4.737, 22.404], [2.78, 6.485, 20.637], [6.915, 1.239, 20.928], [6.33, 2.21, 14.035], [7.382, 3.848, 15.854], [4.254, 6.485, 22.029], [4.251, 2.985, 22.028], [7.352, -0.382, 17.884], [10.748, 6.484, 20.438], [5.552, 8.235, 22.401], [7.357, 0.802, 16.211], [3.109, 4.735, 22.45], [1.582, 5.943, 16.479], [6.835, 1.318, 18.82], [9.508, 6.486, 22.029], [8.362, 8.242, 22.455], [9.265, 10.018, 17.555], [4.426, 9.614, 18.617], [0.801, 8.337, 16.59], [5.5, 6.486, 20.444], [10.804, 4.734, 22.394], [5.5, 2.986, 20.446], [2.781, 2.987, 20.633], [10.804, 8.231, 22.397], [1.875, 3.124, 16.749], [1.243, 8.162, 18.956], [6.502, 8.418, 18.812], [4.086, 1.353, 18.625], [2.857, 1.351, 16.929], [1.605, 4.806, 18.758], [8.03, 6.489, 20.645], [8.097, 5.427, 16.965], [5.483, 2.891, 18.318], [3.661, 10.145, 12.523], [6.2, 6.522, 16.665], [6.095, 9.548, 12.867], [4.264, 4.636, 18.166], [7.87, 4.326, 13.278], [1.374, 1.262, 18.71], [2.766, 4.763, 16.877], [9.686, 4.708, 17.928], [8.987, 7.089, 17.663], [8.962, 2.188, 14.374], [8.868, 10.065, 11.526], [8.821, 5.84, 13.489], [7.447, 8.606, 13.724], [8.435, 9.527, 14.79], [2.746, 9.867, 17.515], [5.089, 6.602, 15.155]]}, "run_times": ["melt and quench of 2 cells with the learned potential PET-MAD, 64 runs (156 atoms): 2,020 to 5,730 s each on 4 vCPUs (AMD EPYC, Intel Xeon).", "r²SCAN relaxation, 128 runs (156 atoms): 102 to 724 s each on 16 vCPUs (AMD EPYC, Intel Xeon).", "HSE06 single point, 4 runs (156 atoms): 364 to 575 s each on 16 vCPUs (AMD EPYC)."]}